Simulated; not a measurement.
{"material": "amorphous SiO₂/largely crystalline HfO₂ with an oxide layer of 50% Dy and 50% Ra, at 3.6×10¹⁴ cations/cm²", "family": "thinner and thicker dipole layers between amorphous silica and largely crystalline hafnia", "design": {"dopant": "Ra", "codopant": "Dy", "share": 50, "cations": 4}, "added_cations_1e14_per_cm2": {"Dy": 1.81, "Ra": 1.81}, "method": "Learned potentials made this structure. NEP89 quenched the two films, and PET-MAD relaxed them, and then, with every mass set to 25 u, melted the middle of the stack at 5000 K, held it at 3200 K for 4.5 ps, cooled it to 1400 K in 9 ps and then to 100 K, and relaxed it. r²SCAN in our DFT code at 500 eV (PAW, Γ point, dipole correction) then relaxed it for up to 12 steps, towards 0.12 eV/Å. Atoms tagged 0 stayed where the potentials put them, and those tagged 2 moved as one body. The undoped stacks' and crystalline oxides' values were calculated beforehand in our DFT code, with the same PAW files. A threshold shift is the vacuum step of a blank, which is the same stack with a layer of HfO₂, less this stack's. The learned potential is poor for open 4f shells, so it melted Y in place of Dy, and only the DFT relaxation tells the two apart. There Dy is trivalent, with its 4f electrons held in the core, so their levels are left out of the gap. The blank's layer has as many cations as this one. What HSE06 adds to the blank is taken from a blank with eight. No cell was tested for whether bonds still join the silica to the hafnia.", "check_against_measurements": "At this dose the method failed its check. With La, Al and Y, mean shifts from the blank were 0.165 V off, where predicting no shift gives 0.166, though the three came out in the measured order. From the stack with no layer, which wasn't the check's zero, they were 0.05 V off. The measured values were interpolated or scaled from other doses, and the other elements and quantities are unchecked at this one. Measured with Dy alone, in other stacks: about −0.25 V from a 1 nm cap, of which an unknown share reached the interface (Van Elshocht et al., Journal of Vacuum Science and Technology B 27, 209, 2009). No measured shift was compared for Ra.", "limits": "There is no silicon channel, gate metal or fixed charge, and the layer was put at the interface by hand. The potentials have no explicit long-range electrostatics. PET-MAD's energies favour large dipoles more than r²SCAN's do, so it probably exaggerates differences between layers. The slab's free faces can set its gap. The melt's height is fixed by an assumed volume for each oxide, which the added thickness mostly repeats.", "note": "This is one small glass. Its step scatters from glass to glass by 0.6 to 1.2 V, depending on the layer, so only the mean of many is a prediction. A state's shares are as our DFT code divides it among the atoms, and another division would give other shares.", "caution": "Some of these results are doubtful; see the notes after them.", "zero_of_the_shifts": "The blank only adds HfO₂ to HfO₂, which should shift nothing, yet its vacuum step lies 0.21 ± 0.05 V from that of the stack with no layer, for an unknown cause. So the zero of these shifts is unsure by about that much, and those from the blank were mostly more negative than the measured ones.", "threshold_shift_of_all_cells_V": {"mean": -0.518, "standard_error": 0.079, "cells": 128, "mean_from_the_stack_with_no_layer": -0.305}, "r2SCAN": {"vacuum_step_hafnia_less_silica_eV": -0.712, "slab_gap_eV": 3.948, "highest_filled_state_shares": {"O": 0.95, "Si": 0.0, "Hf": 0.05, "Dy": 0.0, "Ra": 0.0}, "lowest_empty_state_shares": {"O": 0.48, "Si": 0.05, "Hf": 0.09, "Dy": 0.37, "Ra": 0.01}, "threshold_shift_V": -0.643, "largest_force_left_eV_per_angstrom": 0.614, "dopants": {"Dy": {"effective_coordination_number": 3.58, "oxygen_bond_angstrom": 2.141, "share_of_its_oxygens_on_Si": 0.86, "share_of_its_oxygens_on_Hf": 0.29}, "Ra": {"effective_coordination_number": 8.59, "oxygen_bond_angstrom": 2.853, "share_of_its_oxygens_on_Si": 0.71, "share_of_its_oxygens_on_Hf": 0.76}}, "Si_O_Si_bridges": 38, "oxygens_on_one_Si": 20, "O_O_bonds": 0}, "structure_from_the_learned_potentials": {"cell_angstrom": [10.5, 10.5, 28.0], "elements": "O O O O O O Si Si O Si Si O Si Si O O O Si O O O O O Si O Si O O O O O O Si O O Si Si Si O Si O O O O Si O O O Si O O Si Si Si O Si O O O Si O Si O O O Si O O O Si O O O Hf O Hf O O Hf O O O O O Hf Hf O O O O O O Hf O Hf O O O O Hf O O O O O O Hf Hf Hf Hf O O Hf O O O Hf Hf O O O Hf O O O Hf Hf Hf O Hf O O O Hf Hf O O Hf O O O O O Hf O Dy Ra Dy O Ra O O O", "tags": "010010110101110000001111100001100101110110010101000011100010001111111111211221122212122212112112111122211112121122222122212122222121121112112111111111111", "positions_angstrom": [[6.141, 8.973, 7.324], [7.941, 3.362, 10.801], [9.391, 1.949, 9.083], [10.166, 5.298, 6.277], [1.031, 7.682, 9.862], [6.963, 2.756, 8.436], [8.335, 3.192, 9.211], [2.652, 8.548, 16.255], [1.742, 6.793, 5.505], [4.244, 7.392, 11.554], [8.683, 5.002, 6.884], [8.432, 0.9, 16.73], [8.325, 3.616, 12.368], [2.267, 1.388, 11.82], [5.403, 3.307, 6.478], [3.148, 7.397, 7.682], [1.824, 9.548, 8.007], [3.17, 6.574, 6.278], [3.683, 3.306, 8.456], [4.172, 9.455, 9.073], [4.541, 6.904, 10.066], [7.683, 2.49, 13.306], [7.814, 7.703, 12.532], [3.131, 3.81, 9.948], [2.204, 5.177, 9.932], [0.199, 6.823, 6.028], [8.494, 9.266, 6.6], [4.538, 7.1, 5.549], [6.724, 8.22, 5.028], [4.513, 8.978, 11.673], [5.289, 0.793, 10.787], [7.877, 6.436, 6.662], [0.592, 8.653, 8.594], [2.32, 2.707, 10.787], [10.077, 9.801, 9.077], [9.011, 0.407, 9.588], [1.592, 6.45, 10.769], [5.376, 4.8, 15.821], [7.638, 0.006, 8.838], [7.03, 6.409, 12.106], [3.83, 4.899, 15.533], [3.407, 5.007, 6.529], [8.854, 4.558, 8.457], [0.391, 6.006, 11.77], [5.357, 8.448, 5.966], [7.629, 5.052, 12.884], [4.016, 9.436, 6.308], [3.446, 1.722, 12.89], [8.147, 7.855, 5.818], [7.968, 3.675, 6.198], [6.979, 1.038, 6.49], [7.304, 10.127, 7.311], [4.204, 10.163, 10.519], [5.401, 5.552, 9.931], [6.381, 5.981, 15.232], [4.506, 4.257, 7.445], [0.11, 7.644, 7.43], [5.345, 5.358, 8.358], [5.371, 6.62, 12.483], [3.329, 9.028, 7.757], [9.567, 7.525, 5.05], [6.842, 2.643, 6.826], [8.822, 0.298, 11.17], [8.763, 9.845, 14.646], [2.705, 7.029, 11.84], [8.387, 9.82, 16.202], [4.599, 4.275, 10.671], [1.339, 9.486, 15.92], [6.862, 5.855, 10.557], [0.262, 5.039, 13.077], [0.923, 0.881, 12.568], [2.69, 0.146, 10.84], [10.401, 3.73, 22.97], [5.46, 9.333, 17.934], [2.257, 8.28, 17.9], [10.399, 10.421, 21.445], [5.149, 9.302, 21.157], [7.212, 5.433, 19.359], [5.272, 6.171, 18.774], [5.148, 6.58, 20.958], [5.15, 4.051, 21.148], [6.897, 3.731, 22.967], [5.596, 1.408, 16.942], [8.649, 9.306, 21.152], [5.178, 1.81, 18.889], [6.899, 5.169, 21.438], [10.402, 6.537, 22.91], [10.397, 1.287, 22.922], [6.854, 9.364, 16.431], [1.648, 9.301, 21.153], [0.88, 6.112, 17.025], [3.325, 5.651, 19.266], [1.648, 7.828, 22.542], [4.712, 7.517, 17.543], [1.951, 5.321, 15.585], [8.65, 4.056, 21.156], [5.92, 0.812, 14.195], [10.183, 5.349, 19.299], [8.256, 3.704, 16.231], [8.308, 5.469, 15.382], [5.157, 1.33, 20.961], [8.649, 6.583, 20.955], [3.396, 8.977, 22.972], [6.847, 0.113, 19.237], [0.023, 7.975, 19.167], [10.156, 0.082, 19.352], [6.9, 1.91, 15.487], [1.649, 2.582, 22.546], [8.616, 7.256, 18.941], [5.148, 7.83, 22.544], [1.545, 0.891, 17.762], [9.99, 5.77, 14.333], [10.401, 5.167, 21.438], [3.4, 6.534, 22.914], [1.654, 6.578, 20.956], [10.397, 8.978, 22.969], [3.399, 10.415, 21.444], [0.64, 9.563, 17.888], [6.898, 6.537, 22.913], [6.899, 8.979, 22.97], [8.65, 1.336, 20.961], [1.543, 2.638, 18.527], [1.651, 4.049, 21.152], [5.633, 4.71, 17.416], [3.4, 3.728, 22.969], [3.4, 5.167, 21.439], [8.648, 7.833, 22.54], [5.151, 2.583, 22.543], [3.402, 1.286, 22.913], [8.549, 1.172, 18.847], [1.645, 1.329, 20.964], [5.768, 3.45, 14.989], [3.977, 9.514, 16.215], [6.899, 10.421, 21.446], [8.532, 4.213, 18.309], [6.746, 7.945, 18.928], [1.688, 3.57, 16.81], [8.65, 2.583, 22.547], [4.186, 0.017, 18.968], [9.258, 8.947, 17.246], [6.904, 1.288, 22.921], [9.895, 2.763, 18.65], [7.209, 2.75, 18.84], [1.456, 6.545, 18.806], [8.566, 6.117, 17.228], [5.559, 2.041, 12.436], [5.668, 8.669, 14.279], [9.794, 9.961, 12.764], [9.906, 3.755, 12.571], [3.03, 1.498, 15.492], [1.638, 4.566, 13.734], [2.694, 7.254, 15.32], [3.497, 2.773, 18.919]]}, "structure_after_r2SCAN": {"cell_angstrom": [10.5, 10.5, 28.0], "elements": "O O O O O O Si Si O Si Si O Si Si O O O Si O O O O O Si O Si O O O O O O Si O O Si Si Si O Si O O O O Si O O O Si O O Si Si Si O Si O O O Si O Si O O O Si O O O Si O O O Hf O Hf O O Hf O O O O O Hf Hf O O O O O O Hf O Hf O O O O Hf O O O O O O Hf Hf Hf Hf O O Hf O O O Hf Hf O O O Hf O O O Hf Hf Hf O Hf O O O Hf Hf O O Hf O O O O O Hf O Dy Ra Dy O Ra O O O", "tags": "010010110101110000001111100001100101110110010101000011100010001111111111211221122212122212112112111122211112121122222122212122222121121112112111111111111", "positions_angstrom": [[6.141, 8.973, 7.324], [7.916, 3.44, 10.8], [9.391, 1.949, 9.083], [10.166, 5.298, 6.277], [1.014, 7.745, 9.864], [6.963, 2.756, 8.436], [8.343, 3.195, 9.217], [2.201, 9.555, 15.736], [1.742, 6.793, 5.505], [3.991, 7.402, 11.549], [8.683, 5.002, 6.884], [8.145, 1.925, 16.27], [8.192, 3.732, 12.41], [2.179, 1.738, 11.516], [5.403, 3.307, 6.478], [3.148, 7.397, 7.682], [1.824, 9.548, 8.007], [3.17, 6.574, 6.278], [3.683, 3.306, 8.456], [4.172, 9.455, 9.073], [4.393, 6.981, 10.056], [7.436, 2.607, 13.242], [7.641, 7.582, 13.015], [3.005, 3.933, 9.807], [2.191, 5.332, 9.618], [0.199, 6.823, 6.028], [8.494, 9.266, 6.6], [4.538, 7.1, 5.549], [6.724, 8.22, 5.028], [4.042, 9.004, 11.67], [5.293, 0.625, 10.791], [7.877, 6.436, 6.662], [0.592, 8.653, 8.594], [1.91, 2.918, 10.395], [10.077, 9.801, 9.077], [9.028, 0.393, 9.625], [1.476, 6.404, 10.618], [5.107, 5.628, 15.573], [7.638, 0.006, 8.838], [6.765, 6.481, 12.242], [3.643, 6.037, 15.11], [3.407, 5.007, 6.529], [8.854, 4.558, 8.457], [0.217, 5.743, 11.387], [5.357, 8.448, 5.966], [7.407, 5.101, 12.862], [4.016, 9.436, 6.308], [3.426, 2.36, 12.305], [8.147, 7.855, 5.818], [7.968, 3.675, 6.198], [6.979, 1.038, 6.49], [7.304, 10.127, 7.311], [4.049, 10.186, 10.499], [5.297, 5.664, 9.921], [6.23, 6.678, 15.026], [4.506, 4.257, 7.445], [0.11, 7.644, 7.43], [5.345, 5.358, 8.358], [5.14, 6.761, 12.512], [3.329, 9.028, 7.757], [9.567, 7.525, 5.05], [6.842, 2.643, 6.826], [9.009, 0.291, 11.22], [8.487, 10.454, 14.42], [2.505, 6.859, 11.81], [8.014, 10.806, 15.895], [4.461, 4.37, 10.621], [0.767, 10.357, 15.365], [6.705, 6.043, 10.634], [0.18, 5.176, 12.927], [1.003, 1.376, 12.552], [2.6, 0.406, 10.664], [10.13, 4.926, 22.526], [4.978, 10.579, 17.553], [1.886, 9.342, 17.382], [10.128, 11.616, 21.001], [4.879, 10.498, 20.714], [6.944, 6.633, 18.883], [4.974, 7.336, 18.312], [4.878, 7.776, 20.514], [4.879, 5.246, 20.704], [6.627, 4.927, 22.524], [5.057, 2.208, 16.721], [8.378, 10.501, 20.708], [4.878, 3.057, 18.51], [6.629, 6.365, 20.994], [10.131, 7.732, 22.466], [10.126, 2.483, 22.478], [6.422, 10.63, 16.016], [1.378, 10.496, 20.709], [0.647, 7.116, 16.565], [3.046, 6.849, 18.844], [1.378, 9.024, 22.098], [4.447, 8.646, 17.022], [1.695, 6.215, 15.181], [8.38, 5.251, 20.712], [5.27, 1.47, 13.92], [9.927, 6.488, 18.875], [8.221, 4.926, 15.902], [8.244, 6.606, 14.954], [4.886, 2.525, 20.517], [8.379, 7.779, 20.512], [3.126, 10.172, 22.528], [6.535, 1.32, 18.833], [-0.247, 9.091, 18.759], [9.909, 1.267, 18.906], [6.335, 2.47, 15.145], [1.379, 3.777, 22.103], [8.25, 8.464, 18.512], [4.878, 9.025, 22.101], [1.295, 1.883, 17.218], [10.119, 6.31, 13.983], [10.131, 6.363, 20.995], [3.129, 7.73, 22.47], [1.383, 7.773, 20.512], [10.127, 10.174, 22.525], [3.129, 11.61, 21.0], [0.291, 10.638, 17.473], [6.628, 7.733, 22.469], [6.629, 10.174, 22.527], [8.38, 2.531, 20.517], [1.255, 3.574, 18.132], [1.381, 5.244, 20.708], [5.152, 5.636, 17.196], [3.13, 4.924, 22.525], [3.13, 6.362, 20.995], [8.378, 9.029, 22.096], [4.88, 3.779, 22.099], [3.131, 2.482, 22.469], [8.252, 2.331, 18.398], [1.375, 2.524, 20.52], [5.424, 4.183, 14.895], [3.459, 10.577, 15.748], [6.629, 11.616, 21.002], [8.333, 5.392, 17.866], [6.378, 9.154, 18.487], [1.511, 4.609, 16.486], [8.379, 3.778, 22.103], [3.782, 1.159, 18.737], [8.803, 10.059, 17.068], [6.633, 2.484, 22.477], [9.647, 3.885, 18.239], [6.95, 3.905, 18.348], [1.148, 7.632, 18.358], [8.341, 7.365, 16.794], [5.509, 2.331, 11.951], [5.165, 9.115, 14.237], [10.063, 10.419, 13.04], [9.727, 3.85, 12.826], [2.626, 2.539, 14.88], [1.582, 4.816, 13.584], [2.306, 8.289, 14.751], [3.147, 3.894, 18.649]]}, "notes_on_the_results": {"known_limit": "Where our DFT code holds a lanthanide's 4f shell in the core, it uses pslibrary's PAW files with an added f projector. That projector was set by agreement with VASP, so a repeat in VASP isn't wholly independent. "}, "run_times": ["melt and quench of 2 cells with the learned potential PET-MAD, 64 runs (153 atoms): 2,595 to 5,361 s each on 4 vCPUs (AMD EPYC, Intel Xeon).", "r²SCAN relaxation in our DFT code, 128 runs (153 atoms): 208 to 2,687 s each on 16 vCPUs (AMD EPYC, Intel Xeon).", "HSE06 single point in our DFT code, 4 runs (153 atoms): 413 to 945 s each on 16 vCPUs (AMD EPYC, Intel Xeon)."]}